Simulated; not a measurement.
{"formula": "Ti8In", "space_group": "I4/mmm", "property": "a calculation that gave no result", "of": {"calculation": "magnetocrystalline anisotropy", "settings": {"functional": "r2SCAN", "self-consistent": false}}, "method": {"name": "magnetocrystalline anisotropy, for the crystal as relaxed in r²SCAN", "program": "dft"}, "caution": "The crystal's structure or ground state is in some doubt; see the notes after the results.", "structure": {"cell": {"a": 8.929, "c": 4.011}, "sites": [["Ti", "8h", 0.3287, 0.3287, 0], ["Ti", "8i", 0.339, 0, 0], ["In", "2a", 0, 0, 0]], "relaxed_in": "r²SCAN", "starting_structure": "a calculated one from the Alexandria database"}, "ground_state": {"method": "r²SCAN", "program": "dft", "energy_above_hull_meV_per_atom": 34, "magnetic_order": "antiferromagnetic", "kind_of_order_is_decided_in_this_method": false}, "notes_on_the_results": {"notes": ["The anisotropy is not settled, since the spins' response to spin–orbit coupling could not be solved.", "The remaining notes are on the crystal's structure and ground state.", "The magnetic order is undecided, since the lowest states are too close to rank with confidence. DFT often gives a metal weak moments that the real one lacks, so this one's may not be real."]}, "run_times": {"this_calculation": ["r²SCAN single point with force-theorem magnetic anisotropy, stopped by an error (9 atoms, 324 k-points, spin-polarised): 1.7 min on 16 vCPUs (AMD EPYC)."]}}